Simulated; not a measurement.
{"formula": "CrFe4Pd15", "space_group": "P4/mmm", "property": "electric field gradients and quadrupole couplings", "method": {"name": "r²SCAN", "program": "our DFT code", "known_error": "In our tests on 74 crystals, none a known magnet or with a U, 83 quadrupole couplings lay typically 10% from the measured ones, but small ones can be far off, and in four salts with nearly degenerate d orbitals Fe's Mössbauer splittings were mostly 1.6 to 3 times too large."}, "notes": ["The gradients are for atoms at rest. Vzz is the tensor's principal value of largest size. A coupling is the size of eQVzz/h, for the isotope's tabulated quadrupole moment Q (Stone, IAEA, INDC(NDS)-0833, 2021). A site's number counts its element's sites in the structure's order.", "The gradients are those of the magnetic state, whose order, uneven filling of the orbitals or slight distortion can give a site a gradient or an asymmetry that the structure's symmetry forbids. Where it makes a site's atoms differ, the largest is given. An NQR line leaves out the hyperfine field of that order, which would split it.", "The remaining notes are on the crystal's structure and ground state.", "r²SCAN puts the magnetic metals Cr, Fe and Co too low in energy beside many of their compounds, so one that has been made can seem unstable, most of all where that element is among its competing phases.", "r²SCAN can give a metal moments that are too large, or that the real one lacks, and can choose the wrong order."], "caution": "Some of these results are doubtful; see the notes after them.", "structure": {"cell": {"a": 3.869, "c": 19.335}, "sites": [["Cr", "1a", 0, 0, 0], ["Fe", "2g", 0, 0, 0.2002], ["Fe", "2g", 0, 0, 0.4002], ["Pd", "1c", 0.5, 0.5, 0], ["Pd", "2e", 0, 0.5, 0.5], ["Pd", "2h", 0.5, 0.5, 0.2019], ["Pd", "2h", 0.5, 0.5, 0.4007], ["Pd", "4i", 0, 0.5, 0.1035], ["Pd", "4i", 0, 0.5, 0.3014]], "relaxed_in": "r²SCAN", "starting_structure": "a calculated one from the Alexandria database"}, "values": {"sites": {"Cr": {"Vzz_1e21_V_per_m2": -1.26, "asymmetry": 0.0, "Vzz_axis": "along c", "isotope": "53Cr", "quadrupole_coupling_size_MHz": 4.57, "highest_NQR_line_MHz": 2.29}, "Fe1": {"Vzz_1e21_V_per_m2": -1.11, "asymmetry": 0.0}, "Fe2": {"Vzz_1e21_V_per_m2": -0.06, "asymmetry": 0.0}, "Pd1": {"Vzz_1e21_V_per_m2": -5.71, "asymmetry": 0.0, "isotope": "105Pd", "quadrupole_coupling_size_MHz": 91.2, "highest_NQR_line_MHz": 27.4}, "Pd2": {"Vzz_1e21_V_per_m2": -2.85, "asymmetry": 0.15, "isotope": "105Pd", "quadrupole_coupling_size_MHz": 45.4, "highest_NQR_line_MHz": 13.6}, "Pd3": {"Vzz_1e21_V_per_m2": -3.04, "asymmetry": 0.0, "isotope": "105Pd", "quadrupole_coupling_size_MHz": 48.6, "highest_NQR_line_MHz": 14.6}, "Pd4": {"Vzz_1e21_V_per_m2": -2.6, "asymmetry": 0.0, "isotope": "105Pd", "quadrupole_coupling_size_MHz": 41.4, "highest_NQR_line_MHz": 12.4}, "Pd5": {"Vzz_1e21_V_per_m2": -3.76, "asymmetry": 0.01, "isotope": "105Pd", "quadrupole_coupling_size_MHz": 60.0, "highest_NQR_line_MHz": 18.0}, "Pd6": {"Vzz_1e21_V_per_m2": -2.75, "asymmetry": 0.11, "isotope": "105Pd", "quadrupole_coupling_size_MHz": 43.9, "highest_NQR_line_MHz": 13.1}}}, "ground_state": {"method": "r²SCAN", "program": "our DFT code", "energy_above_hull_meV_per_atom": 10, "magnetic_order": "ferrimagnetic", "kind_of_order_is_decided_in_this_method": false}, "notes_on_the_results": {"notes": ["At Cr, a coarser mesh of k-points changes the gradient by 8%.", "By Löwdin's projections, Cr's d orbitals hold 4.83 electrons, and dxy + dx²−y² − (dxz + dyz)/2 − dz² is −0.09, with z along the axis of Vzz. These counts move charge from anions to cations, so they compare only between sites with like neighbours, and to about 0.03 electron. A positive imbalance makes Vzz more positive, but uneven p orbitals, which aren't counted, often outweigh it.", "The gradient at Pd1, Pd2, Pd3, Pd4, Pd5 and Pd6 is what is left of large parts that cancel. In our repeats of gradients over 0.3 × 10²¹ V/m² that passed our other checks, our DFT code's and VASP's sizes differed by over a quarter at 3 of 36 sites of Pd and 12 of 55 of Pt.", "At Fe1, Fe2, Pd1, Pd2, Pd3, Pd4, Pd5 and Pd6, a coarser mesh of k-points may change the gradient by up to a quarter, or by 0.04 × 10²¹ V/m² where it is small.", "The remaining notes are on the crystal's structure and ground state.", "The magnetic order is undecided, since the lowest states are too close to rank with confidence."]}, "run_times": {"this_property": ["Our DFT code, r²SCAN single point with electric field gradients, 2 runs (20 atoms, spin-polarised): 1.9 min (324 k-points) and 2.2 min (676 k-points) on 16 vCPUs.", "Our DFT code, r²SCAN single point (20 atoms, 864 k-points, spin-polarised): 4.2 min on 16 vCPUs (Intel Xeon).", "Together these used 2.2 vCPU-hours."]}}